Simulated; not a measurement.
{"formula": "Ca4SnTe5", "space_group": "I4/mmm", "property": "lattice thermal conductivity", "of": {"temperature_K": 600}, "method": {"name": "the phonons' Boltzmann equation with three-phonon, four-phonon and isotope scattering, and wave-like tunnelling between branches, on forces from r²SCAN+rVV10", "program": "The DFT code, phono3py 4.13 and FourPhonon 1.3, with our own scripts for the force constants", "known_error": "In our tests near 300 K, some in PBEsol, crystals that were too anharmonic for this method or had imaginary modes came out at 0.3 to 4 times the measured value."}, "notes": ["The crystal is taken as perfectly ordered, and any mixing of its elements on one kind of site, as in a solid solution, would usually lower the conductivity, and greatly if their masses differ widely.", "An element's sites are numbered in the order in which the structure lists them.", "Wavevectors q are in the reciprocal axes of the conventional cell.", "The values leave out spin–orbit coupling.", "The remaining notes are on the crystal's structure and ground state.", "Without spin–orbit coupling, a narrow gap in r²SCAN+rVV10 of a compound of Sb, Te, Hg or Tl can be too wide as well as too narrow.", "With spin–orbit coupling a gap in r²SCAN+rVV10 is usually too narrow, so it needn't be nearer the real one than the gap without."], "caution": "Some of these results are doubtful; see the notes after them.", "values": {"conductivity_W_per_m_K": null}, "structure": {"cell": {"a": 4.487, "c": 31.831}, "sites": [["Ca", "4e", 0, 0, 0.2003], ["Ca", "4e", 0, 0, 0.3999], ["Sn", "2a", 0, 0, 0], ["Te", "2b", 0, 0, 0.5], ["Te", "4e", 0, 0, 0.1001], ["Te", "4e", 0, 0, 0.3]], "relaxed_in": "r²SCAN+rVV10", "starting_structure": "a calculated one from the Alexandria database"}, "ground_state": {"method": "r²SCAN+rVV10", "program": "dft", "energy_above_hull_meV_per_atom": 9, "magnetic_order": "none"}, "notes_on_the_results": {"notes": ["The conductivity isn't settled, since in displacements as large as thermal motion's at 600 K the cubic forces are 30.3% of the harmonic ones, and we trust force constants of the lattice at rest only up to 30%. Its phonons' widths are on average 5.6% of their frequencies. The fitted force constants give no imaginary phonon.", "The solution itself came to 1.64 W/(m K), as a mean over directions. That and the figures below may be far off, and count as no values. In our tests, crystals that were too anharmonic mostly came out at 0.4 to 0.9 times their measured conductivities, but CuI at 4 times. The force constants were fitted to the forces in 82 randomly displaced supercells, with Born charges found by perturbation theory with r²SCAN.", "By direction, the solution came to 1.86 W/(m K) in the plane of a and b, and 1.22 along c.", "The heat capacity is 1.28 MJ/(m³ K). In displacements as large as classical thermal motion's, the cubic forces are 30% of the harmonic ones. The strongest bonds set that figure, which says little of a loosely held atom. Over all the modes, most of which carry little heat, the phonons' widths are on average 5.6% of their frequencies, and would be 2.6% without four-phonon scattering. Four-phonon collisions make 30% of the scattering of those that carry the heat.", "Half of the heat is carried by phonons below 54 cm⁻¹, and nine tenths below 96, in a spectrum that reaches 216 and whose widest gap runs from 118 to 145. Half is carried by free paths of over 7.4 nm, in modes that hold 4.4% of the heat capacity. Half is carried by phonons that are faster than 1.8 km/s, and half by those that live longer than 3.6 ps. These medians follow whichever modes still carry the heat, so more scattering can raise them.", "By frequency, in steps of 20 cm⁻¹ from zero, the shares of the heat are 16, 18, 24, 22, 12, 4, 0 and 1%, with 4% above 160. By branch, counted from the lowest at each wavevector, the first 6 carry 20, 16, 13, 7, 5 and 3%, and the other 24 together 36%.", "These are the 8 modes with the largest shares of the heat on this mesh of 1,014 wavevectors, each with its number of equivalent wavevectors, its frequency, speed and lifetime, and their joint share: branch 1 at q = (1/13, 0, 0), ×4, 11 cm⁻¹, 1.9 km/s, 170 ps, 4.8%; branch 1 at q = (0, 0, 1/3), ×2, 6 cm⁻¹, 1.8 km/s, 440 ps, 2.9%; branch 2 at q = (0, 0, 1/3), ×2, 6 cm⁻¹, 1.8 km/s, 440 ps, 2.9%; branch 3 at q = (1/13, 0, 1/3), ×8, 24 cm⁻¹, 3.6 km/s, 9.3 ps, 1.5%; branch 2 at q = (1/13, 1/13, 0), ×4, 15 cm⁻¹, 1.8 km/s, 58 ps, 1.2%; branch 2 at q = (1/13, 1/13, 1/3), ×8, 21 cm⁻¹, 3.1 km/s, 9.7 ps, 1.0%; branch 3 at q = (1/13, 0, 0), ×4, 22 cm⁻¹, 3.8 km/s, 7.8 ps, 0.9%; branch 2 at q = (0, 0, 2/3), ×2, 13 cm⁻¹, 1.8 km/s, 130 ps, 0.8%. The modes nearest Γ also stand for the longer waves that the mesh misses, so their shares, and those of the lowest frequencies, depend on the mesh. The four-phonon rates are sampled at random, so the lifetime and share of a mode that is scattered mostly that way can be far off.", "It would be 67% higher without four-phonon scattering, 1% higher with one isotope of each element, and 3% lower by relaxation times, which treat every collision as resisting the flow. The rise without four-phonon scattering is more than those collisions' share suggests, partly since it rests on modes with little other scattering, which are sampled coarsely. Tunnelling between modes gives 15% of it, or 0.24 W/(m K), which is left out of the shares of the heat above. Our own correction for the longest sound waves, which phono3py's mesh samples poorly, gives 4% of the conductivity. In grains of 100 nm, whose walls scatter every phonon, it is 1.38 W/(m K), or 84% as much. That includes 0.24 W/(m K) of tunnelling, which was calculated again with the walls' scattering added to the modes' widths. Of the heat in those grains, tunnelling aside, half is carried below 60 cm⁻¹ and nine tenths below 101, and the lowest three branches carry 39%. With tunnelling, the conductivity within such a grain is 1.63 W/(m K) along a, 1.63 along b and 0.88 along c. Tunnelling isn't calculated again for the mean values without four-phonon scattering and with one isotope of each element, but is held at 0.24 W/(m K).", "By the fitted force constants, the lowest optical mode at Γ is 31 cm⁻¹, moving the atoms mostly perpendicular to c, with 87% of its kinetic energy on Sn and 10% on Te; and the lowest mode of the waves that double the cell, at the zone-boundary point q = (0, 0, 1), is 19 cm⁻¹, moving the atoms mostly perpendicular to c, with 70% of its kinetic energy on Te (27% on Te3 and 27% on Te2), 17% on Ca and 13% on Sn. Under 40 cm⁻¹ the fit can be off by tens of cm⁻¹, and can hide a weak instability. A mode can be low because its atoms are heavy, so these shares needn't show which atom is held most loosely.", "At 600 K its phonons are strongly damped. Heat then also shifts their frequencies, which is left out, and can change the value by a third or more.", "In its harmonic spectrum, by frozen waves, a mode at Γ or on the zone's boundary is too soft, beside the calculation's noise, to be sure of its frequency or that it's real."]}, "run_times": {"this_property": ["Drawing of randomly displaced supercells: 1 s on 4 vCPUs (Intel Xeon).", "r²SCAN+rVV10 single point, 84 runs: from 10 s (50 atoms, 4 k-points) to 58 s (50 atoms, 20 k-points) on 16 vCPUs (AMD EPYC), summing to 37 min.", "r²SCAN+rVV10 single point, 2 runs (30 atoms, 6 k-points): 20 to 22 s each on 4 vCPUs (AMD EPYC).", "r²SCAN DFPT permittivity and Born charges with their ground state (10 atoms, 81 k-points, 392-point k-mesh for the density and further k-points of its own for the field's response): 56 s on 16 vCPUs (AMD EPYC).", "phono3py and FourPhonon, phonon Boltzmann transport with three-phonon scattering and randomly sampled four-phonon processes, after a fit of force constants to given forces (10 atoms, 1,014 three-phonon q-points): 4.8 min on 16 vCPUs (AMD EPYC).", "Together these used 11 vCPU-hours."]}}